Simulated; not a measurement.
{"formula": "Ba2Zr3S8", "space_group": "C2/m", "property": "electronic permittivity and Born charges", "method": {"name": "HSE06 perturbation theory, with the ions held, on the structure from r²SCAN+rVV10", "program": "dft", "known_error": "In our tests of HSE06 on 19 crystals without moments, the electronic permittivity was typically 2% from the measured one, and at worst 35% too low."}, "notes": ["The indices and the reflectance, at normal incidence, hold well below the gap and above the vibrations, and the polarisability is by Clausius and Mossotti's relation. A single permittivity is a mean over directions, and the single index and the reflectance follow from the mean electronic permittivity. The principal indices are listed lowest first, and the birefringence is their spread.", "Tensors have x along a and y in the plane of a and b, and a Born tensor is that of the atom at its site's listed position, with a row for each direction of the field. An element's sites are numbered in the structure's order.", "The structure's stability wasn't tested in HSE06.", "The remaining notes are on the crystal's structure and ground state.", "The gap in r²SCAN+rVV10 is typically 20 to 30% too narrow, by our tests."], "caution": "Some of these results are doubtful; see the notes after them.", "structure": {"cell": {"a": 14.863, "b": 7.653, "c": 6.583, "beta": 108.23}, "sites": [["Ba", "4i", 0.2637, 0, 0.8281], ["Zr", "2a", 0, 0, 0], ["Zr", "4h", 0, 0.2618, 0.5], ["S", "4i", 0.0994, 0, 0.3977], ["S", "4i", 0.39, 0, 0.5337], ["S", "8j", 0.1001, 0.2308, 0.8928]], "relaxed_in": "r²SCAN+rVV10", "starting_structure": "a calculated one from the Alexandria database"}, "values": {"electronic_permittivity": 5.55, "refractive_index": 2.36, "principal_refractive_indices": [2.181, 2.422, 2.455], "birefringence": 0.275, "reflectance_below_the_gap": 0.163, "electronic_polarisability_Å3_per_formula_unit": 51.2, "electronic_permittivity_tensor": [[4.81, 0, -0.24], [0, 6.03, 0], [-0.24, 0, 5.81]], "born_charges_e": [{"site": "Ba", "mean": 2.88, "tensor": [[3.9, 0, 0.54], [0, 2.21, 0], [0.78, 0, 2.52]]}, {"site": "Zr1", "mean": 5.32, "tensor": [[4.11, 0, -2.2], [0, 4.95, 0], [-2.76, 0, 6.89]]}, {"site": "Zr2", "mean": 4.72, "tensor": [[2.39, 0, -0.05], [0, 6.75, 0], [0.08, 0, 5.03]]}, {"site": "S1", "mean": -2.6, "tensor": [[-1.64, 0, 0.06], [0, -2.89, 0], [0.1, 0, -3.26]]}, {"site": "S2", "mean": -2.52, "tensor": [[-2.32, 0, 0.51], [0, -4.07, 0], [0.47, 0, -1.18]]}, {"site": "S3", "mean": -2.57, "tensor": [[-2.19, -0.69, 0.02], [-0.76, -2.24, 0.63], [-0.03, 0.45, -3.28]]}]}, "ground_state": {"method": "r²SCAN+rVV10", "program": "dft", "energy_above_hull_meV_per_atom": 52, "magnetic_order": "none"}, "notes_on_the_results": {"notes": ["Those differ slightly, which adds to the error of any difference between the runs, and can by itself fail a check.", "The field's k-mesh was a little too coarse. So HSE06's response is corrected by two thirds of the change that r²SCAN shows from that mesh to a converged one, since HSE06's electronic permittivity changed by about that share in our tests. Uncorrected, the mean electronic permittivity is 5.44."]}, "run_times": {"this_property": ["HSE06 single point (13 atoms, 16 k-points): 13 s on 16 vCPUs (AMD EPYC).", "HSE06 DFPT permittivity and Born charges with their ground state (13 atoms, 16 k-points): 11 min on 32 vCPUs (AMD EPYC).", "r²SCAN DFPT permittivity and Born charges with their ground state (13 atoms, 16 k-points): 48 s on 16 vCPUs (AMD EPYC).", "r²SCAN DFPT permittivity and Born charges with their ground state (13 atoms, 48 k-points, further k-points of its own for the field's response): 30 s on 16 vCPUs (AMD EPYC).", "Together these used 6.1 vCPU-hours."]}}